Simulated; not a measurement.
{"formula": "Ba5Ru2O10", "space_group": "P6_3/mmc", "property": "a calculation that gave no result", "of": {"calculation": "the electrons' response", "settings": {"functional": "hse06"}}, "method": {"name": "the electrons' response in HSE06, for the crystal as relaxed in r²SCAN", "program": "dft"}, "notes": ["The remaining notes are on the crystal's structure and ground state.", "A real form can lie above another if it is made at high pressure or temperature. DFT can also misrank two forms, as r²SCAN puts rutile above anatase, and hcp Co above bcc.", "r²SCAN can choose the wrong magnetic order, or give one to a crystal that really has none."], "caution": "The crystal's structure or ground state is in some doubt; see the notes after the results.", "structure": {"cell": {"a": 5.968, "c": 17.892}, "sites": [["Ba", "2c", "1/3", "2/3", 0.25], ["Ba", "4e", 0, 0, 0.1355], ["Ba", "4f", "1/3", "2/3", 0.0156], ["Ru", "4f", "1/3", "2/3", 0.6733], ["O", "2a", 0, 0, 0], ["O", "6h", 0.813, 0.626, 0.25], ["O", "12k", 0.4878, 0.9756, 0.6165]], "relaxed_in": "r²SCAN", "starting_structure": "a measured one from the Crystallography Open Database"}, "ground_state": {"method": "r²SCAN", "program": "dft", "energy_above_hull_meV_per_atom": 9, "magnetic_order": "antiferromagnetic"}, "notes_on_the_results": {"notes": ["It was stopped before it finished.", "The remaining notes are on the crystal's structure and ground state.", "The crystal lies 9 meV per atom above another structure of this formula, one built by analogy with a form of Ba₅Nb₂O₁₀, in space group C222_1.", "Without a U, the gap in r²SCAN of a compound with moments on an open d shell can be several times too narrow.", "The ground state leaves out spin–orbit coupling, which is strong on Ru, and can change or remove the moments, and with them the order and any gap."]}, "run_times": {"this_calculation": ["HSE06 single point, unfinished (68 atoms, 8 k-points, spin-polarised): 5.0 h on 16 vCPUs (AMD EPYC)."]}}